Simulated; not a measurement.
{"formula": "Rb2SiBrCl5", "space_group": "I4mm", "property": "effective masses", "method": {"name": "r²SCAN+rVV10 without spin–orbit coupling or phonons, as the bare bands' conductivity masses, averaged over each edge's carriers at 300 K", "program": "The DFT code and BoltzTraP2 26.3.1", "known_error": "In our tests against HSE06 with spin–orbit coupling, r²SCAN's mean masses were 8% off for the electrons of 12 semiconductors and 13% off for the holes of nine, which were mostly too light."}, "notes": ["A carrier's mass is the harmonic mean over directions.", "The distance to the next band is the least at one k-point, among the states within 0.1 eV of the edge.", "Spin–orbit coupling splits a degenerate valence top, and can make the holes' density-of-states mass lighter.", "The remaining notes are on the crystal's structure and ground state.", "The gap of a halide in r²SCAN+rVV10 is typically 25 to 35% too narrow, by our tests."], "structure": {"cell": {"a": 6.971, "c": 9.826}, "sites": [["Rb", "4b", 0, 0.5, 0], ["Si", "2a", 0, 0, 0.2477], ["Br", "2a", 0, 0, 0.4947], ["Cl", "2a", 0, 0, 0.0217], ["Cl", "8c", 0.2256, 0.2256, 0.2497]], "relaxed_in": "r²SCAN+rVV10", "starting_structure": "a calculated one from the Alexandria database"}, "values": {"electron_mass_mₑ": 0.54, "electron_masses_by_direction_mₑ": {"in the ab plane": 0.57, "along c": 0.49}, "electron_density_of_states_mass_mₑ": 0.53, "effective_density_of_conduction_states_at_300_K_per_cm3": 9.6e+18, "conduction_bottom_at": "Γ", "distance_to_the_next_conduction_band_eV": 3.18, "hole_mass_mₑ": 1.7, "hole_masses_by_direction_mₑ": {"in the ab plane": 2.5, "along c": 1.0}, "hole_density_of_states_mass_mₑ": 3.8, "effective_density_of_valence_states_at_300_K_per_cm3": 1.9e+20, "valence_top_at": "Γ", "distance_to_the_next_valence_band_eV": 0.0}, "ground_state": {"method": "r²SCAN+rVV10", "program": "dft", "energy_above_hull_meV_per_atom": 18, "magnetic_order": "none"}, "notes_on_the_results": {"notes": ["Two bands meet at the valence top, to within 5 meV."]}, "run_times": {"this_property": ["r²SCAN+rVV10 single point with band energies, 2 runs (9 atoms, 75 k-points): 10 s (bands at 3 k-points) and 15 s (bands at 30 k-points) on 4 vCPUs (Intel Xeon).", "r²SCAN+rVV10 single point with band energies, 4 runs (9 atoms, 75 k-points): from 11 s (bands at 231 k-points) to 18 s (bands at 142 k-points) on 16 vCPUs (Intel Xeon), summing to 58 s.", "BoltzTraP2, band interpolation and Boltzmann transport (9 atoms, 4 bands, 378 irreducible k-points): 9 s on 4 vCPUs (Intel Xeon).", "Together these used 18 vCPU-minutes."]}}